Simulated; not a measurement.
{"formula": "BaMg3In2", "space_group": "P6_3/mmc", "property": "plasma frequency and Fermi velocity", "method": {"name": "r²SCAN", "program": "The DFT code and BoltzTraP2 26.3.1", "known_error": "In our tests on 28 metals, its plasma frequencies missed the measured ones by 13% in the median and were mostly too high, most of all in the magnets Fe and FeSn, at 1.7 and 2.6 times the measured."}, "notes": ["BoltzTraP2 interpolated the bands from 16524 irreducible k-points. The sums over the Fermi surface are at 300 K, without spin–orbit coupling. The plasma frequency is Drude's, unscreened. All electrons are taken to have one mean free path λ, which isn't calculated. Correlations that make electrons heavier are left out."], "structure": {"cell": {"a": 4.937, "c": 16.456}, "sites": [["Ba", "2b", 0, 0, 0.25], ["Mg", "2a", 0, 0, 0], ["Mg", "4f", "1/3", "2/3", 0.0764], ["In", "4f", "1/3", "2/3", 0.6134]], "relaxed_in": "r²SCAN", "starting_structure": "a calculated one from the Alexandria database"}, "values": {"plasma_frequency_eV": 3.93, "rms_fermi_velocity_1e5_m_per_s": 5.86, "resistivity_times_mean_free_path_1e-16_ohm_m2": 19.6, "lowest_plasma_frequency_eV": 3.9, "highest_plasma_frequency_eV": 3.98, "resistivity_times_mean_free_path_along_best_axis_1e-16_ohm_m2": 19.5, "resistivity_times_mean_free_path_along_worst_axis_1e-16_ohm_m2": 19.8}, "ground_state": {"method": "r²SCAN", "program": "dft", "energy_above_hull_meV_per_atom": 54, "magnetic_order": "none"}, "notes_on_the_results": {"notes": ["The plasma frequency is 3.90 eV in the ab plane and 3.98 along c, with a root mean square of 3.93. On their own k-mesh, these sums have 0.50 states per eV and atom at the Fermi level.", "The resistivity times λ is 19.5 × 10⁻¹⁶ Ω m² in the ab plane and 19.8 along c, with a harmonic mean of 19.6.", "The remaining notes are on the crystal's structure and ground state.", "Another structure of this formula, one from Alexandria in space group C2/m, lies 39 meV per atom below the crystal."]}, "run_times": {"this_property": ["r²SCAN single point with band energies (12 atoms, 192 k-points, bands at 28 k-points): 13 s on 4 vCPUs (AMD EPYC).", "r²SCAN single point with band energies, 24 runs (12 atoms, 192 k-points): from 17 s (bands at 63 k-points) to 3.0 min (bands at 1,976 k-points) on 16 vCPUs, summing to 26 min.", "BoltzTraP2, band interpolation and Boltzmann transport, 6 runs (12 atoms, 12 bands): from 4 s (28 irreducible k-points) to 63 s (2,268 irreducible k-points) on 4 vCPUs (AMD EPYC), summing to 1.8 min.", "BoltzTraP2, band interpolation and Boltzmann transport, 2 runs (12 atoms, 12 bands): 7.1 min (5,928 irreducible k-points) and 44 min (16,524 irreducible k-points) on 32 vCPUs.", "Together these used 35 vCPU-hours."]}}